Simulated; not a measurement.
{"formula": "BeS", "space_group": "F-43m", "property": "effective masses", "method": {"name": "r²SCAN without spin–orbit coupling or phonons, as the bare bands' conductivity masses, averaged over each edge's carriers at 300 K", "program": "The DFT code and BoltzTraP2 26.3.1", "known_error": "In our tests against HSE06 with spin–orbit coupling, r²SCAN's mean masses were 8% off for the electrons of 12 semiconductors and 13% off for the holes of nine, which were mostly too light."}, "notes": ["The distance to the next band is the least at one k-point, among the states within 0.1 eV of the edge.", "Spin–orbit coupling splits a degenerate valence top, and in our tests on nine cubic crystals made the holes' density-of-states mass 1.8 times lighter.", "The remaining notes are on the crystal's structure and ground state.", "The gap in r²SCAN is typically 20 to 30% too narrow, by our tests."], "structure": {"cell": {"a": 4.869}, "sites": [["Be", "4a", 0, 0, 0], ["S", "4c", 0.25, 0.25, 0.25]], "relaxed_in": "r²SCAN", "starting_structure": "a measured one from the Crystallography Open Database"}, "values": {"electron_mass_mₑ": 0.37, "electron_density_of_states_mass_mₑ": 0.84, "effective_density_of_conduction_states_at_300_K_per_cm3": 1.9e+19, "conduction_bottom_at": "X", "distance_to_the_next_conduction_band_eV": 1.75, "hole_mass_mₑ": 0.68, "hole_density_of_states_mass_mₑ": 2.3, "effective_density_of_valence_states_at_300_K_per_cm3": 8.6e+19, "valence_top_at": "Γ", "distance_to_the_next_valence_band_eV": 0.0}, "ground_state": {"method": "r²SCAN", "program": "dft", "energy_above_hull_meV_per_atom": 0, "magnetic_order": "none"}, "notes_on_the_results": {"notes": ["Three bands meet at the valence top."]}, "run_times": {"this_property": ["r²SCAN single point with band energies, 6 runs (2 atoms, 7×7×7 k-mesh): from 1 s (bands at 72 k-points) to 3 s (bands at 320 k-points) on 4 vCPUs (Intel Xeon), summing to 10 s.", "BoltzTraP2, band interpolation and Boltzmann transport (2 atoms, 4 bands, 598 irreducible k-points): 73 s on 4 vCPUs (Intel Xeon).", "Together these used 5.5 vCPU-minutes."]}}